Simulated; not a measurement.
{"formula": "LiZnP", "space_group": "F-43m", "property": "an insulator's quasiparticle gap, as photoemission measures it", "method": {"name": "G₀W₀, starting from the crystal as relaxed in r²SCAN", "program": "dft", "settings": {"start": "PBE"}, "as_run": ["G₀W₀ from PBE, by the DFT code, on the structure that r²SCAN relaxed in the DFT code, with the screening's full dependence on frequency and without spin–orbit coupling or phonons."], "by_quantity": ["band gap, least direct gap: G₀W₀ from PBE"], "in_general": "One step of many-body perturbation theory corrects a starting functional's band edges for screened exchange and correlation. Excitons, phonons and spin–orbit coupling, which usually lower absorption edges, are left out. Started from r²SCAN it averaged 0.1 eV above 24 simple solids' measured gaps, and started from HSE06 0.3, scattering by 0.2. From r²SCAN, shallow filled d levels left gaps too narrow, by 1.4 eV in CuCl and 0.5 in ZnO, probably partly because our basis is incomplete. The DFT code calculates the quasiparticle levels. Our own scripts extrapolate them in plane waves and k-points, interpolate the corrections onto the crystal's denser bands, and for heavy atoms may estimate spin–orbit coupling from its effect in r²SCAN.", "caveats": ["One step of GW depends on its start. From PBE it usually leaves gaps too narrow, most with shallow filled d levels, or where it more than doubles PBE's gap."]}, "notes": ["G₀W₀ from PBE, by the DFT code, on the structure that r²SCAN relaxed in the DFT code, with the screening's full dependence on frequency and without spin–orbit coupling or phonons."], "values": {"band_gap_by_G₀W₀_from_PBE_in_eV": 1.94, "least_direct_gap_by_G₀W₀_from_PBE_in_eV": 2.42, "excess_of_the_least_direct_gap_over_the_band_gap_by_G₀W₀_from_PBE_in_eV": 0.48}, "structure": {"cell": {"a": 5.705}, "sites": [["Li", "4a", 0, 0, 0], ["Zn", "4b", 0.5, 0.5, 0.5], ["P", "4c", 0.25, 0.25, 0.25]], "relaxed_in": "r²SCAN", "starting_structure": "a measured one from the Crystallography Open Database"}, "notes_on_the_results": {"notes": ["Band gap by G₀W₀: 1.94 eV, indirect, from Γ to X. The least direct gap is 2.42 eV, at Γ.", "In PBE, G₀W₀'s two edge states lie 1.30 eV apart. With bare exact exchange in place of PBE's exchange and correlation they would lie 6.5 eV apart, so screening takes back 4.6 eV. The quasiparticles' weights Z are 0.76 at the top and 0.79 at the bottom.", "Convergence: 512 k-points, with the screening and the empty bands cut off at 100 eV, give an unconverged 1.77 eV. Extrapolating the mesh, from 128 and 512 points, changes that by +0.01 eV. Extrapolating the basis, by runs with harder PAW files and cutoffs of up to 600 eV on a coarser mesh, changes it by +0.16 eV. The numerical error is about ±0.06 eV, mostly from the basis.", "Spin–orbit coupling changes r²SCAN's gap by under 0.02 eV."], "on_the_method": {"caveats": ["The numerical error is about ±0.06 eV, mostly from the basis."], "uncertainty_of_the_calculation": {"band gap": "0.06 eV"}}}, "run_times": {"this_calculation": ["G₀W₀@PBE quasiparticle energies with their ground state, 7 runs (3 atoms): from 2 s (2×2×2 k-mesh, 115 bands, 100 eV screening cutoff) to 82 s (8×8×8 k-mesh, 115 bands, 100 eV screening cutoff) on 4 vCPUs (AMD EPYC), summing to 3.4 min.", "r²SCAN single point with band energies, 2 runs (3 atoms, 6×6×6 k-mesh): 3 s (bands at 9 k-points) and 3 s (bands at 16 k-points) on 4 vCPUs (AMD EPYC).", "r²SCAN+SOC single point with band energies (3 atoms, 6×6×6 k-mesh, with a search for the band edges over many further k-points): 4 s on 4 vCPUs (AMD EPYC).", "Together these used 14 vCPU-minutes."]}}